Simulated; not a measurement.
{"formula": "Ba2ZrO4", "space_group": "I4/mmm", "property": "point defect", "of": {"defect": "K on Ba's site"}, "method": {"name": "HSE06 supercell at one k-point, with the atoms held where r²SCAN left them after a search in PBEsol, and corrected for its size", "program": "VASP 6.6.1, with our DFT code for the band gap and the permittivities, and pydefect 0.10.1 for the correction", "known_error": "Only two deep acceptors' levels were checked, which were 0.06 and 0.13 eV deeper than measured; it binds localised holes less deeply than our study in r²SCAN, by up to 2 eV in the widest gaps."}, "notes": ["Charges from +1 to −1 were calculated, in a supercell of 63 atoms whose images lie 11.2 Å apart. There, at one mean-value k-point, away from Γ, VASP relaxed eight defect structures with PBEsol, and then, with r²SCAN, the best at each charge that the defect held. A relaxation stops, often at its first step in the second functional, once it is predicted to gain under 4 meV more in the first or 8 meV in the second, and that gain is counted. One that runs out of steps may have up to 50 meV left. The size correction (after Kumagai and Oba) uses a static permittivity of 20 to 44 by axis.", "This K has no valence electron left to give once the defect's charge is −1, so at +1 the further holes are on the host's atoms, some of which may have formed a new bond. Only the nearest neighbours are listed, so longer bonds may be left out.", "The remaining notes are on the crystal's structure and ground state.", "The gap in r²SCAN is typically 20 to 30% too narrow, by our tests."], "caution": "Some of these results are doubtful; see the notes after them.", "structure": {"cell": {"a": 4.196, "c": 13.474}, "sites": [["Ba", "4e", 0, 0, 0.3527], ["Zr", "2a", 0, 0, 0], ["O", "4c", 0, 0.5, 0], ["O", "4e", 0, 0, 0.1572]], "relaxed_in": "r²SCAN", "starting_structure": "a calculated one from the Materials Project"}, "values": {"host_band_gap_eV": 4.6, "stable_charges": [1, -1], "further_charges_may_be_stable": true, "transition_levels": [{"charges": "+1/-1", "above_valence_band_eV": 0.7, "below_conduction_band_eV": 3.9}]}, "ground_state": {"method": "r²SCAN", "program": "our DFT code", "energy_above_hull_meV_per_atom": 0, "magnetic_order": "none"}, "notes_on_the_results": {"notes": ["VASP then ran HSE06 on three of the defect's structures and on the perfect cell, with the atoms held. Those are the states that were stable in r²SCAN or might become so, and the hybrid hasn't tested any other charge. The valence-band top is the perfect cell's highest level, moved by r²SCAN's step from its k-point to the true top, and the gap of 4.6 eV is HSE06's by our DFT code.", "As the Fermi level rises through the gap, the defect's charge goes from +1 to −1. (+1/−1) lies 0.70 eV above the valence-band top and 3.90 eV below the conduction-band bottom. It takes more than one electron at once, but there the charge 0 lies 0.07 eV higher, so near that a negative U isn't shown.", "Counting from the valence-band top, the study from r²SCAN's energies, in the same gap, has (+1/0) unsettled at 0.33 eV; (0/−1) at 0.84 eV. That study's energy at a charge of 0 isn't plain r²SCAN's, whose self-interaction tends to spread a carrier. The trapped hole's energy is taken from its orbital, as calculated in the same structure without that carrier.", "At a charge of −1, it has 9 O at 2.68 to 3.12 Å, where Ba had 9 O at 2.63 to 2.97 Å. At a charge of +1, it has 9 O at 2.89 to 3.19 Å and 2 Zr at 3.51 Å, where Ba had 9 O at 2.63 to 2.97 Å and 2 Zr at 3.57 Å, and one O atom has moved 1.2 Å off its site.", "At a charge of +1, HSE06 leaves a force of 0.9 eV/Å, net of any in the perfect cell, on an atom, so that state might gain up to some tenths of an eV by relaxing. With self-interaction taken out, the study in r²SCAN traps a hole 0.84 eV from the valence-band top, at a charge of 0. Methods can differ by half an eV or more on such a carrier, even on one structure.", "HSE06 often makes so wide a gap too narrow, by a few tenths of an eV or, in the widest, by over 2 eV, so levels may lie further from one edge or both than is given, and one just inside the true gap may be missed."]}, "run_times": {"this_property": ["Our DFT code, r²SCAN single point (7 atoms, 72 k-points): 6 s on 4 vCPUs (AMD EPYC).", "Our DFT code, HSE06 single point with band energies (7 atoms, 75 k-points, bands at 3 k-points): 19 s on 16 vCPUs (AMD EPYC).", "Our DFT code, r²SCAN single point with band energies (7 atoms, 147 k-points, bands at 4 k-points): 6 s on 4 vCPUs (AMD EPYC).", "Our DFT code, r²SCAN DFPT Γ-point phonons, permittivity and Born charges with their ground state (7 atoms, 72 k-points, 72-point k-mesh for the density and further k-points of its own for the field's response): 48 s on 4 vCPUs (Intel Xeon Platinum 8259CL).", "pydefect, finite-size charge corrections, 17 runs: 2 to 4 s each on 4 vCPUs, summing to 46 s.", "Its runs, timed or not, include those on the perfect crystal, and the semilocal search for the defect's structures."]}}